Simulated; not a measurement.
{"formula": "Ce2Co15Ga2", "space_group": "R-3m", "property": "electric field gradients and quadrupole couplings", "method": {"name": "r²SCAN", "program": "dft", "known_error": "In our tests on 74 crystals, none a known magnet or with a U, 83 quadrupole couplings lay typically 10% from the measured ones, but small ones can be far off, and in four salts with nearly degenerate d orbitals Fe's Mössbauer splittings were mostly 1.6 to 3 times too large."}, "notes": ["The gradients are for atoms at rest. Vzz is the tensor's principal value of largest size. A coupling is the size of eQVzz/h, for the isotope's tabulated quadrupole moment Q (Stone, IAEA, INDC(NDS)-0833, 2021). A site's number counts its element's sites in the structure's order.", "Spin–orbit coupling is left out, which can move the gradients at and beside Ce. In our tests it moved some heavy elements' by next to nothing, and Bi's in Bi₂Se₃ by over half.", "The gradients are those of the magnetic state, whose order, uneven filling of the orbitals or slight distortion can give a site a gradient or an asymmetry that the structure's symmetry forbids. Where it makes a site's atoms differ, the largest is given. An NQR line leaves out the hyperfine field of that order, which would split it.", "The remaining notes are on the crystal's structure and ground state.", "r²SCAN leaves the 4f electron of trivalent Ce at the Fermi level, which can make an insulator a metal. A partly filled 4f shell has several states in r²SCAN, and a calculation can end in one that is up to 0.1 eV per atom above the lowest. r²SCAN puts the magnetic metals Cr, Fe and Co too low in energy beside many of their compounds, so one that has been made can seem unstable, most of all where that element is among its competing phases.", "r²SCAN can give a metal moments that are too large, or that the real one lacks, and can choose the wrong order."], "caution": "Some of these results are doubtful; see the notes after them.", "structure": {"cell": {"a": 8.357, "c": 12.283}, "sites": [["Ce", "6c", 0, 0, 0.3545], ["Co", "9d", 0.5, 0, 0.5], ["Co", "18f", 0.2847, 0, 0], ["Co", "18h", 0.1681, 0.8319, 0.1845], ["Ga", "6c", 0, 0, 0.1057]], "relaxed_in": "r²SCAN", "starting_structure": "a calculated one from the Materials Project"}, "values": {"sites": {"Ce": {"Vzz_1e21_V_per_m2": null}, "Co1": {"Vzz_1e21_V_per_m2": 4.43, "asymmetry": 0.68, "isotope": "59Co", "quadrupole_coupling_size_MHz": 45.0, "highest_NQR_line_MHz": 9.17}, "Co2": {"Vzz_1e21_V_per_m2": -4.05, "asymmetry": 0.03, "isotope": "59Co", "quadrupole_coupling_size_MHz": 41.2, "highest_NQR_line_MHz": 8.82}, "Co3": {"Vzz_1e21_V_per_m2": 3.84, "asymmetry": 0.1, "isotope": "59Co", "quadrupole_coupling_size_MHz": 39.0, "highest_NQR_line_MHz": 8.35}, "Ga": {"Vzz_1e21_V_per_m2": 1.62, "asymmetry": 0.0, "Vzz_axis": "along c (towards a neighbouring Ga)", "isotope": "69Ga", "quadrupole_coupling_size_MHz": 6.71, "highest_NQR_line_MHz": 3.36}}}, "ground_state": {"method": "r²SCAN", "program": "dft", "energy_above_hull_meV_per_atom": 94, "magnetic_order": "ferrimagnetic"}, "notes_on_the_results": {"notes": ["In 10²¹ V/m², Vzz comes out as +5.8 (asymmetry 0.00) at Ce. That isn't given as a value, since the f shell may be partly filled, and this calculation can't be relied on for which of its orbitals are filled.", "By Löwdin's projections, Ga's p orbital along the axis of Vzz holds 0.86 electrons, and the two across it 0.94 each on average. These counts move charge from anions to cations, so they compare only between sites with like neighbours, and to about 0.03 electron. In our tests an imbalance of under 0.2 electron followed the gradient poorly.", "At Co1, Co2 and Co3, a coarser mesh of k-points may change the gradient by up to a quarter, or by 0.04 × 10²¹ V/m² where it is small."]}, "run_times": {"this_property": ["r²SCAN single point with electric field gradients, 2 runs (19 atoms, spin-polarised): 83 s (400 k-points) and 2.4 min (864 k-points) on 16 vCPUs (AMD EPYC).", "r²SCAN single point (19 atoms, 400 k-points, spin-polarised): 76 s on 16 vCPUs (AMD EPYC).", "Together these used 81 vCPU-minutes."]}}